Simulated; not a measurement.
{"series": "Core levels of the products of the adsorption of AlEt3 on metals with adsorbed O", "what_changes": "the metal, with its usual cover of O", "about": "These values are gathered from the members' own records, and the series may have further members that aren't given here. A pair of members is compared in the methods that have both. The methods disagree on it if two put it in opposite orders, each by more than any stated margin, and it's otherwise too close to tell if one is within that margin. Signs are counted likewise. A percentage is null where the mean size is within the margin. Agreement between methods doesn't show that they're right.", "quantities": [{"quantity": "Al 2p3/2 binding energy from the Fermi level, in eV", "methods_and_checks": ["Plane-wave PAW DFT in VASP 6.6.1, as the difference of total energies with and without a core hole, corrected on a surface for the hole's periodic images. Each functional takes the same structure, which r²SCAN+rVV10 in our DFT code relaxed, mostly from a learned potential's proposal. Each element's binding energies are tied to one measured line, so the functionals' agreement on their size shows little, and it's their changes between members that test them. The runs have a frozen core, and on our test molecules r²SCAN's 2p shifts of Al, Si, P and S were on average 6 to 7% larger than all-electron PySCF's, by up to 0.6 eV, and some metals' were off by as large a share or more. A small shift whose initial- and final-state parts nearly cancel can be off by a larger one. A member with unlike atoms of an element gives the sort that its note names. Unless the quantity names an element, that atom can be of another element from one member to the next, as the one that binds comes first. Outside metals each face has its own zero, its vacuum level, so a change of binding energy between faces includes that of their potentials, and spectra wouldn't show it as it stands. Members can differ in their site and coverage, and their own records have the known errors."], "members": [{"member": "Mo(110), with half a layer of O in threefold hollows (2×1)", "note": "2p3/2 of Al in C4H10Al, bonded to 2 C, and to 2 O of the surface; its sort is unchecked against measurements", "r²SCAN": 73.06, "RPBE": 73.09, "PBEsol": 72.96}, {"member": "Ir(111), with a quarter layer of O in fcc hollows (2×2)", "note": "2p3/2 of Al in C4H10Al, bonded to 2 C, and to O and 2 Ir of the surface; its sort is unchecked against measurements", "r²SCAN": 72.71, "RPBE": 72.77, "PBEsol": 72.68}], "agreement": {"margin": 0.1, "all methods": {"on_each_member's_sign": {"agree": 2, "disagree": 0}, "on_each_pair's_order": {"agree": 1, "disagree": 0}}, "RPBE against r²SCAN": {"on_each_member's_sign": {"agree": 2, "disagree": 0}, "on_each_pair's_order": {"agree": 1, "disagree": 0}, "mean_difference": 0.045, "mean_absolute_difference_as_percent_of_the_mean_size": 0.1, "mean_absolute_difference_in_changes_between_members_as_percent_of_their_mean_size": 8.6}, "PBEsol against r²SCAN": {"on_each_member's_sign": {"agree": 2, "disagree": 0}, "on_each_pair's_order": {"agree": 1, "disagree": 0}, "mean_difference": -0.065, "mean_absolute_difference_as_percent_of_the_mean_size": 0.1, "mean_absolute_difference_in_changes_between_members_as_percent_of_their_mean_size": 20.0}}}, {"quantity": "shift from free AlEt3's Al bonded to 3 C, in eV", "methods_and_checks": ["Plane-wave PAW DFT in VASP 6.6.1, as the difference of total energies with and without a core hole, corrected on a surface for the hole's periodic images. Each functional takes the same structure, which r²SCAN+rVV10 in our DFT code relaxed, mostly from a learned potential's proposal. Each element's binding energies are tied to one measured line, so the functionals' agreement on their size shows little, and it's their changes between members that test them. The runs have a frozen core, and on our test molecules r²SCAN's 2p shifts of Al, Si, P and S were on average 6 to 7% larger than all-electron PySCF's, by up to 0.6 eV, and some metals' were off by as large a share or more. A small shift whose initial- and final-state parts nearly cancel can be off by a larger one. A member with unlike atoms of an element gives the sort that its note names. Unless the quantity names an element, that atom can be of another element from one member to the next, as the one that binds comes first. Outside metals each face has its own zero, its vacuum level, so a change of binding energy between faces includes that of their potentials, and spectra wouldn't show it as it stands. Members can differ in their site and coverage, and their own records have the known errors."], "members": [{"member": "Mo(110), with half a layer of O in threefold hollows (2×1)", "note": "2p3/2 of Al in C4H10Al, bonded to 2 C, and to 2 O of the surface; counted from free AlEt3's Al bonded to 3 C; its sort is unchecked against measurements", "r²SCAN": -0.75, "RPBE": -0.86, "PBEsol": -0.76}, {"member": "Ir(111), with a quarter layer of O in fcc hollows (2×2)", "note": "2p3/2 of Al in C4H10Al, bonded to 2 C, and to O and 2 Ir of the surface; counted from free AlEt3's Al bonded to 3 C; its sort is unchecked against measurements", "r²SCAN": -0.49, "RPBE": -0.61, "PBEsol": -0.46}], "agreement": {"margin": 0.1, "all methods": {"on_each_member's_sign": {"agree": 2, "disagree": 0}, "on_each_pair's_order": {"agree": 1, "disagree": 0}}, "RPBE against r²SCAN": {"on_each_member's_sign": {"agree": 2, "disagree": 0}, "on_each_pair's_order": {"agree": 1, "disagree": 0}, "mean_difference": -0.115, "mean_absolute_difference_as_percent_of_the_mean_size": 18.5, "mean_absolute_difference_in_changes_between_members_as_percent_of_their_mean_size": 3.8}, "PBEsol against r²SCAN": {"on_each_member's_sign": {"agree": 2, "disagree": 0}, "on_each_pair's_order": {"agree": 1, "disagree": 0}, "mean_difference": 0.01, "mean_absolute_difference_as_percent_of_the_mean_size": 3.2, "mean_absolute_difference_in_changes_between_members_as_percent_of_their_mean_size": 15.4}}}, {"quantity": "C 1s binding energy from the Fermi level, in eV", "methods_and_checks": ["Plane-wave PAW DFT in VASP 6.6.1, as the difference of total energies with and without a core hole, corrected on a surface for the hole's periodic images. Each functional takes the same structure, which r²SCAN+rVV10 in our DFT code relaxed, mostly from a learned potential's proposal. Each element's binding energies are tied to one measured line, so the functionals' agreement on their size shows little, and it's their changes between members that test them. The runs have a frozen core, and on our test molecules r²SCAN's 2p shifts of Al, Si, P and S were on average 6 to 7% larger than all-electron PySCF's, by up to 0.6 eV, and some metals' were off by as large a share or more. A small shift whose initial- and final-state parts nearly cancel can be off by a larger one. A member with unlike atoms of an element gives the sort that its note names. Unless the quantity names an element, that atom can be of another element from one member to the next, as the one that binds comes first. Outside metals each face has its own zero, its vacuum level, so a change of binding energy between faces includes that of their potentials, and spectra wouldn't show it as it stands. Members can differ in their site and coverage, and their own records have the known errors."], "members": [{"member": "Mo(110), with half a layer of O in threefold hollows (2×1)", "note": "1s of C in C2H5, bonded to 2 H and C, and to 2 Mo of the surface; its sort is unchecked against measurements", "r²SCAN": 283.54, "RPBE": 283.62, "PBEsol": 283.71}, {"member": "Ir(111), with a quarter layer of O in fcc hollows (2×2)", "note": "1s of C in C4H10Al, bonded to 2 H, C and Al, and to Ir of the surface; its sort is unchecked against measurements", "r²SCAN": 283.74, "RPBE": 283.83, "PBEsol": 283.91}], "agreement": {"margin": 0.1, "all methods": {"on_each_member's_sign": {"agree": 2, "disagree": 0}, "on_each_pair's_order": {"agree": 1, "disagree": 0}}, "RPBE against r²SCAN": {"on_each_member's_sign": {"agree": 2, "disagree": 0}, "on_each_pair's_order": {"agree": 1, "disagree": 0}, "mean_difference": 0.085, "mean_absolute_difference_as_percent_of_the_mean_size": 0.0, "mean_absolute_difference_in_changes_between_members_as_percent_of_their_mean_size": 5.0}, "PBEsol against r²SCAN": {"on_each_member's_sign": {"agree": 2, "disagree": 0}, "on_each_pair's_order": {"agree": 1, "disagree": 0}, "mean_difference": 0.17, "mean_absolute_difference_as_percent_of_the_mean_size": 0.1, "mean_absolute_difference_in_changes_between_members_as_percent_of_their_mean_size": 0.0}}}, {"quantity": "shift from free AlEt3's C bonded to 2 H, C and Al, in eV", "methods_and_checks": ["Plane-wave PAW DFT in VASP 6.6.1, as the difference of total energies with and without a core hole, corrected on a surface for the hole's periodic images. Each functional takes the same structure, which r²SCAN+rVV10 in our DFT code relaxed, mostly from a learned potential's proposal. Each element's binding energies are tied to one measured line, so the functionals' agreement on their size shows little, and it's their changes between members that test them. The runs have a frozen core, and on our test molecules r²SCAN's 2p shifts of Al, Si, P and S were on average 6 to 7% larger than all-electron PySCF's, by up to 0.6 eV, and some metals' were off by as large a share or more. A small shift whose initial- and final-state parts nearly cancel can be off by a larger one. A member with unlike atoms of an element gives the sort that its note names. Unless the quantity names an element, that atom can be of another element from one member to the next, as the one that binds comes first. Outside metals each face has its own zero, its vacuum level, so a change of binding energy between faces includes that of their potentials, and spectra wouldn't show it as it stands. Members can differ in their site and coverage, and their own records have the known errors."], "members": [{"member": "Mo(110), with half a layer of O in threefold hollows (2×1)", "note": "1s of C in C2H5, bonded to 2 H and C, and to 2 Mo of the surface; counted from free AlEt3's C bonded to 2 H, C and Al; its sort is unchecked against measurements", "r²SCAN": -0.73, "RPBE": -0.81, "PBEsol": -0.61}, {"member": "Ir(111), with a quarter layer of O in fcc hollows (2×2)", "note": "1s of C in C4H10Al, bonded to 2 H, C and Al, and to Ir of the surface; counted from free AlEt3's C bonded to 2 H, C and Al; its sort is unchecked against measurements", "r²SCAN": 0.09, "RPBE": -0.03, "PBEsol": 0.16}], "agreement": {"margin": 0.1, "all methods": {"on_each_member's_sign": {"agree": 1, "disagree": 0, "too_close_to_tell": 1}, "on_each_pair's_order": {"agree": 1, "disagree": 0}}, "RPBE against r²SCAN": {"on_each_member's_sign": {"agree": 1, "disagree": 0, "too_close_to_tell": 1}, "on_each_pair's_order": {"agree": 1, "disagree": 0}, "mean_difference": -0.1, "mean_absolute_difference_as_percent_of_the_mean_size": 24.4, "mean_absolute_difference_in_changes_between_members_as_percent_of_their_mean_size": 4.9}, "PBEsol against r²SCAN": {"on_each_member's_sign": {"agree": 1, "disagree": 0, "too_close_to_tell": 1}, "on_each_pair's_order": {"agree": 1, "disagree": 0}, "mean_difference": 0.095, "mean_absolute_difference_as_percent_of_the_mean_size": 23.2, "mean_absolute_difference_in_changes_between_members_as_percent_of_their_mean_size": 6.1}}}, {"quantity": "shift from free AlEt3's C bonded to 3 H and C, in eV", "methods_and_checks": ["Plane-wave PAW DFT in VASP 6.6.1, as the difference of total energies with and without a core hole, corrected on a surface for the hole's periodic images. Each functional takes the same structure, which r²SCAN+rVV10 in our DFT code relaxed, mostly from a learned potential's proposal. Each element's binding energies are tied to one measured line, so the functionals' agreement on their size shows little, and it's their changes between members that test them. The runs have a frozen core, and on our test molecules r²SCAN's 2p shifts of Al, Si, P and S were on average 6 to 7% larger than all-electron PySCF's, by up to 0.6 eV, and some metals' were off by as large a share or more. A small shift whose initial- and final-state parts nearly cancel can be off by a larger one. A member with unlike atoms of an element gives the sort that its note names. Unless the quantity names an element, that atom can be of another element from one member to the next, as the one that binds comes first. Outside metals each face has its own zero, its vacuum level, so a change of binding energy between faces includes that of their potentials, and spectra wouldn't show it as it stands. Members can differ in their site and coverage, and their own records have the known errors."], "members": [{"member": "Mo(110), with half a layer of O in threefold hollows (2×1)", "note": "1s of C in C2H5, bonded to 3 H and C; counted from free AlEt3's C bonded to 3 H and C; its sort is unchecked against measurements", "r²SCAN": -1.07, "RPBE": -1.18, "PBEsol": -1.04}, {"member": "Ir(111), with a quarter layer of O in fcc hollows (2×2)", "note": "1s of C in C2H5, bonded to 3 H and C; counted from free AlEt3's C bonded to 3 H and C; its sort is unchecked against measurements", "r²SCAN": -0.58, "RPBE": -0.7, "PBEsol": -0.58}], "agreement": {"margin": 0.1, "all methods": {"on_each_member's_sign": {"agree": 2, "disagree": 0}, "on_each_pair's_order": {"agree": 1, "disagree": 0}}, "RPBE against r²SCAN": {"on_each_member's_sign": {"agree": 2, "disagree": 0}, "on_each_pair's_order": {"agree": 1, "disagree": 0}, "mean_difference": -0.115, "mean_absolute_difference_as_percent_of_the_mean_size": 13.9, "mean_absolute_difference_in_changes_between_members_as_percent_of_their_mean_size": 2.0}, "PBEsol against r²SCAN": {"on_each_member's_sign": {"agree": 2, "disagree": 0}, "on_each_pair's_order": {"agree": 1, "disagree": 0}, "mean_difference": 0.015, "mean_absolute_difference_as_percent_of_the_mean_size": 1.8, "mean_absolute_difference_in_changes_between_members_as_percent_of_their_mean_size": 6.1}}}, {"quantity": "shift from the substrate's own line, of a surface atom that the species has changed, in eV", "methods_and_checks": ["Plane-wave PAW DFT in VASP 6.6.1, as the difference of total energies with and without a core hole, corrected on a surface for the hole's periodic images. Each functional takes the same structure, which r²SCAN+rVV10 in our DFT code relaxed, mostly from a learned potential's proposal. Each element's binding energies are tied to one measured line, so the functionals' agreement on their size shows little, and it's their changes between members that test them. The runs have a frozen core, and on our test molecules r²SCAN's 2p shifts of Al, Si, P and S were on average 6 to 7% larger than all-electron PySCF's, by up to 0.6 eV, and some metals' were off by as large a share or more. A small shift whose initial- and final-state parts nearly cancel can be off by a larger one. A member with unlike atoms of an element gives the sort that its note names. Unless the quantity names an element, that atom can be of another element from one member to the next, as the one that binds comes first. Outside metals each face has its own zero, its vacuum level, so a change of binding energy between faces includes that of their potentials, and spectra wouldn't show it as it stands. Members can differ in their site and coverage, and their own records have the known errors."], "members": [{"member": "Mo(110), with half a layer of O in threefold hollows (2×1)", "note": "3d5/2 of surface Mo bonded to O and 10 Mo, and to C of the species; its sort is unchecked against measurements", "r²SCAN": 0.28, "RPBE": 0.23, "PBEsol": 0.22}, {"member": "Ir(111), with a quarter layer of O in fcc hollows (2×2)", "note": "4f7/2 of surface Ir bonded to 9 Ir, and to C and Al of the species; its sort is unchecked against measurements", "r²SCAN": -0.41, "RPBE": -0.4, "PBEsol": -0.4}], "agreement": {"margin": 0.1, "all methods": {"on_each_member's_sign": {"agree": 2, "disagree": 0}, "on_each_pair's_order": {"agree": 1, "disagree": 0}}, "RPBE against r²SCAN": {"on_each_member's_sign": {"agree": 2, "disagree": 0}, "on_each_pair's_order": {"agree": 1, "disagree": 0}, "mean_difference": -0.02, "mean_absolute_difference_as_percent_of_the_mean_size": 8.7, "mean_absolute_difference_in_changes_between_members_as_percent_of_their_mean_size": 8.7}, "PBEsol against r²SCAN": {"on_each_member's_sign": {"agree": 2, "disagree": 0}, "on_each_pair's_order": {"agree": 1, "disagree": 0}, "mean_difference": -0.025, "mean_absolute_difference_as_percent_of_the_mean_size": 10.1, "mean_absolute_difference_in_changes_between_members_as_percent_of_their_mean_size": 10.1}}}]}